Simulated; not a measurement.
{"formula": "La2ZrAg", "space_group": "P4/mmm", "property": "relaxed structure and formation energy", "method": {"name": "r²SCAN", "program": "dft", "known_error": "On alloys and other crystals with few anions or none in our tests, it missed measured formation enthalpies by 0.05 eV per atom and volumes by 1.5% on average. Its competing phases and elements may have used any of our builds. Put on one zero, their energies agreed within 0.13 meV per atom in nine of ten, but about one magnetic run in fifty ended in another state."}, "notes": ["A learned potential took the relaxation's first steps, and DFT finished it. No distortion of lower symmetry was looked for, except any that an order of spins or orbitals brings, so the crystal may be unstable against one.", "The hull is built from a list of measured and predicted phases of these elements, in the same method. Most of those were relaxed by a learned potential and then loosely by DFT, which in a few left the potential's cell as it was.", "In our tests the cohesive energies of 22 transition metals missed by 0.4 eV per atom on average, and a compound carries its elements' errors in proportion.", "The states at the Fermi level are averaged over about 0.1 eV.", "The formation energy is relative to double hcp La, ω-Zr (lower in r²SCAN than its usual form) and fcc Ag.", "Our list of phases has no other structure of this formula, so none was compared."], "caution": "Some of these results are doubtful; see the notes after them.", "structure": {"cell": {"a": 3.57, "c": 9.004}, "sites": [["La", "2g", 0, 0, 0.2634], ["Zr", "1c", 0.5, 0.5, 0], ["Ag", "1d", 0.5, 0.5, 0.5]], "relaxed_in": "r²SCAN", "before_relaxation": {"source": "a calculated one from the Alexandria database", "space_group": "P4/mmm", "cell": {"a": 3.558, "c": 9.058}, "sites": [["La", "2g", 0, 0, 0.2608], ["Zr", "1c", 0.5, 0.5, 0], ["Ag", "1d", 0.5, 0.5, 0.5]]}}, "values": {"formation_energy_eV_per_atom": -0.002, "energy_above_hull_meV_per_atom": 133, "cohesive_energy_eV_per_atom": 4.11, "band_gap_eV": 0.0, "states_at_fermi_level_per_eV_per_atom": 0.93, "unenhanced_sommerfeld_coefficient_mJ_per_K2_per_mol_of_atoms": 2.18, "density_g_per_cm3": 6.9, "volume_Å3_per_atom": 28.69, "magnetic_order": "antiferromagnetic", "kind_of_order_is_decided_in_this_method": true, "net_moment_μB_per_formula_unit": 0.0, "dimensions_of_bonding": 3, "is_polar": false, "nearest_neighbours_Å": {"La–Ag": 3.3, "La–Zr": 3.46}, "neighbours": {"La": "4 Ag at 3.30 Å, 4 Zr at 3.46 Å and 4 La at 3.57 Å [cuboctahedron]", "Zr": "8 La at 3.46 Å and 4 Zr at 3.57 Å [cuboctahedron]", "Ag": "8 La at 3.30 Å and 4 Ag at 3.57 Å [cuboctahedron]"}, "lowest_mixture_of_other_formulas": [{"formula": "La2Ag", "space_group": "Pnma", "share_of_atoms": 0.75, "formation_energy_eV_per_atom": -0.181, "structure_is_by_analogy": true}, {"formula": "Zr", "share_of_atoms": 0.25}], "energy_above_that_mixture_meV_per_atom": 133}, "notes_on_the_results": {"notes": ["DFT often gives a metal weak moments that the real one lacks, so this one's may not be real."]}, "run_times": {"relaxation_and_ground_state": ["The learned potential PET-MAD, first guess at the structure, which DFT may not use (4 atoms): 11 s on 4 vCPUs (Intel Xeon).", "r²SCAN single point, 14 runs: from 8 s (4 atoms, 294 k-points, light settings) to 97 s (8 atoms, 144 k-points, spin-polarised, light settings) on 4 vCPUs (Intel Xeon), summing to 5.9 min.", "r²SCAN single point (8 atoms, 1,024 k-points, spin-polarised): 64 s on 16 vCPUs (Intel Xeon).", "r²SCAN relaxation, 2 runs (4 atoms): 15 s (384 k-points, 5 steps) and 15 s (324 k-points, 4 steps) on 4 vCPUs (Intel Xeon).", "r²SCAN relaxation, 2 runs (4 atoms): 7 s (1,960 k-points, 4 steps) and 28 s (2,048 k-points, 3 steps) on 16 vCPUs.", "r²SCAN single point with band energies (8 atoms, 1,024 k-points, bands at 111 k-points, spin-polarised): 89 s on 16 vCPUs (Intel Xeon).", "Together these used 76 vCPU-minutes."]}}